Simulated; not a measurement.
{"layers_of": "NH", "formula": "HN", "series": "Only the coverage changes.", "face": "D0₂₃-ZrAl₃(110)", "about": "Part of a network of reactions for the thermal atomic layer deposition of ZrAl3 on itself. The slab was cut from the crystal at rev-vdW-DF2's lattice (a = 4.007, c = 17.296 Å), and is 8.6 Å thick, with its lowest 57% of atoms held and Al outermost. In rev-vdW-DF2 it had the lowest surface energy of 26 endings of 5 low-index faces that aren't polar, each in its smallest cell, at chemical potentials midway between those of the film's equilibria with its two neighbouring solids. In rev-vdW-DF2's tests of this slab with Cl, CO and an adatom, a finer k-mesh than the energies' moved an energy of adsorption by up to 0.03 eV (1.9%), a wider cell (where the site was the same) by 0.01 eV (0.7%), and more held layers by 0.05 eV (3.6%), where the percentages are of those energies' mean size. The film is taken to be this form of the crystal, though it may grow in another, or be amorphous.", "method": "Plane-wave PAW DFT in our DFT code. rev-vdW-DF2 made the structures and vibrations, from starts that learned potentials proposed, and r²SCAN+rVV10, optB88-vdW and RPBE are single points on those structures. optB88-vdW is close kin to rev-vdW-DF2, so their agreement shows little. RPBE has no dispersion, so it binds large fragments too weakly, to the slab and to each other. A star marks what is adsorbed. Energies are electronic, with no zero-point energy unless they say so. PET-MAD ran with D3 dispersion. The slab is Al66Zr18, with its lowest 48 atoms held, in a cell of 1.47 nm² by 25 Å, with a dipole correction. Its k-mesh is 2×2 shifted for structures and 3×3 shifted for energies, which are extrapolated from a Gaussian smearing of 0.2 eV. Each energy had a search for lower electronic states. rev-vdW-DF2's also tested for a magnet, and the other methods have spin only where it found one. Each layer is the lowest that was found with every copy whole and touching the slab, and with no atom of the slab over about 1.8 Å from its site. It has to repeat with the cell, so an order that doesn't fit is missed. Copies may not come within bonding distance, of about 1.25 single bonds, except by metal, Si or B atoms, or as bare P. Nothing here tests a layer against breaking up, or against a compound of the film.", "known_errors": ["Against 9 binding energies of H, O and small molecules on Ru, Rh and Ir, derived from measurements, the mean absolute error was 0.33 eV (29% of the mean size) in rev-vdW-DF2, 0.49 (43%) in r²SCAN+rVV10, 0.33 (29%) in optB88-vdW and 0.29 (25%) in RPBE. In rev-vdW-DF2, all of them were too strong. RPBE's error is mostly that of NH₃ and two alkanes, which it binds too weakly or not at all. In rev-vdW-DF2, 7 differences between them of over 0.2 eV (0.61 on average) were 25% off, and 100% had the right sign. So rev-vdW-DF2 missed our pass mark (0.2 eV and 25%, with differences under 50% off and 85% right in sign). Trends between faces are barely tested. No measured case had a halogen, a precursor or a large ligand, or was on Mo or a compound.", "Against the 7 densest layers seen in vacuum on Ru and Rh, the mean absolute error was 0.10 of a layer (17% of the mean size) in rev-vdW-DF2, 0.14 (23%) in r²SCAN+rVV10, 0.10 (17%) in optB88-vdW and 0.08 (14%) in RPBE. Ours end where one more molecule binds by under 30 kT, partly at assumed temperatures, and Cl's and Br's were 56% and 31% too dense in rev-vdW-DF2, though slow sticking may limit the measured ones. Against 2 measured falls of binding with coverage on Ru, the mean absolute error was 0.18 eV (41% of the mean size) in rev-vdW-DF2, 0.15 (34%) in r²SCAN+rVV10, 0.18 (40%) in optB88-vdW and 0.07 (16%) in RPBE. So rev-vdW-DF2 met our pass mark (20% in the layers, and 0.2 eV and 50% in the falls). No measured case was of a large ligand, or on Mo or a compound.", "For 42 random fragments and faces, a search twice as long from another seed differed by 0.010 eV a copy on average over 216 counts (4% of their mean change with coverage), and 0.24 at worst, where no atom of the slab had moved by over 0.8 Å. Where one had, it was 0.037 eV a copy on average over 69 counts (11% of their mean change with coverage), and 0.23 at worst.", "In 54 random cases with no spin in the narrower cells, VASP's r²SCAN+rVV10 gave the changes in a copy's mean energy with coverage within 0.011 eV of this program's on average (2.4% of their mean size), and 0.05 eV at worst."], "search": "At each count the learned potential PET-MAD began 80 to 96 relaxations, of ordered and random arrangements and of changes to the lowest. Another learned potential also ranked the lowest, with short anneals. DFT relaxed up to 4 of each count, and a lower one may exist.", "reaction": "NH3(g) → NH* + H2(g)", "how_to_read": "A further copy's energy is the mean for those added since the row before. Structures have z from the clean slab's highest atom. Distances between copies leave out H. Only the last listed copy vibrates, with everything else still, and it needn't be a typical one.", "clean_face_in_rev-vdW-DF2": {"sides_Å": [[12.13, 0.0], [-0.21, 12.12]], "repeats_of_its_smallest_cell": 3, "work_function_eV": 4.21, "highest_atoms_Å": "Zr 9.42 6.63 -1.50; Zr 5.44 2.59 -1.50; Zr 1.26 10.68 -1.50; Zr 10.65 1.44 -1.50; Zr 6.47 9.53 -1.50; Zr 2.50 5.49 -1.50; Al 0.51 3.47 -1.13; Al 8.45 11.56 -1.13; Al 4.48 7.51 -1.12; Al 7.44 4.61 -1.13; Al 3.46 0.57 -1.13; Al 11.41 8.65 -1.13; Al 4.97 5.06 0.00; Al 1.00 1.02 0.00; Al 8.94 9.10 0.00; Al 6.94 7.06 0.00; Al 2.97 3.02 0.00; Al 10.91 11.10 0.00; Al 12.02 6.06 -0.31; Al 8.05 2.02 -0.31; Al 3.87 10.10 -0.31; Al 10.03 4.04 -0.31; Al 5.85 12.12 -0.31; Al 1.88 8.08 -0.31"}, "layers": [{"copies": 1, "per_nm²": 0.7, "each_further_copy_eV": {"rev-vdW-DF2": -1.07, "r²SCAN+rVV10": -1.08, "optB88-vdW": -1.19, "RPBE": -0.6, "range": "0.59 eV, 60% of their mean size (0.12 eV without RPBE)", "signs": "agree"}, "in_rev-vdW-DF2": {"copies_by_their_bonds": {"N to 2 Al and 1 Zr": 1}, "bonds_to_the_slab_Å": {"N–Al": "1.87", "N–Zr": "2.43"}, "mean_bader_charge_e": -1.55, "work_function_eV": 4.11, "largest_move_of_a_slab_atom_Å": 0.2, "the_last_copy's_wavenumbers_cm-1": "273 466 550 580 855 3418", "structure_Å": "N 5.34 10.65 0.46; H 5.72 10.27 1.33"}}, {"copies": 3, "per_nm²": 2.0, "each_further_copy_eV": {"rev-vdW-DF2": -1.05, "r²SCAN+rVV10": -1.09, "optB88-vdW": -1.17, "RPBE": -0.59, "range": "0.58 eV, 59% of their mean size (0.12 eV without RPBE)", "signs": "agree"}, "mean_of_all_copies_eV": {"rev-vdW-DF2": -1.06, "r²SCAN+rVV10": -1.09, "optB88-vdW": -1.17, "RPBE": -0.59}, "in_rev-vdW-DF2": {"copies_by_their_bonds": {"N to 2 Al and 1 Zr": 3}, "bonds_to_the_slab_Å": {"N–Al": "1.86 to 1.87", "N–Zr": "2.38 to 2.52"}, "to_the_nearest_other_copy_Å": "3.99 to 5.37", "mean_bader_charge_e": -1.55, "work_function_eV": 3.83, "largest_move_of_a_slab_atom_Å": 0.29, "the_last_copy's_wavenumbers_cm-1": "168 391 614 617 894 3339", "structure_Å": "N 5.33 10.61 0.49; H 5.73 10.22 1.34; N 9.61 2.52 0.47; H 9.96 2.18 1.37; N 0.10 11.83 0.59; H 0.36 11.56 1.55"}}, {"copies": 6, "per_nm²": 4.1, "each_further_copy_eV": {"rev-vdW-DF2": -0.99, "r²SCAN+rVV10": -1.02, "optB88-vdW": -1.1, "RPBE": -0.52, "range": "0.58 eV, 64% of their mean size (0.11 eV without RPBE)", "signs": "agree"}, "mean_of_all_copies_eV": {"rev-vdW-DF2": -1.02, "r²SCAN+rVV10": -1.06, "optB88-vdW": -1.14, "RPBE": -0.55}, "in_rev-vdW-DF2": {"copies_by_their_bonds": {"N to 2 Al and 1 Zr": 5, "N to 2 Al and 2 Zr": 1}, "bonds_to_the_slab_Å": {"N–Al": "1.83 to 1.89", "N–Zr": "2.36 to 2.69"}, "to_the_nearest_other_copy_Å": "3.38 to 5.01", "work_function_eV": 3.56, "largest_move_of_a_slab_atom_Å": 0.39, "the_last_copy_is_bonded": "N to 2 Al and 1 Zr", "the_last_copy's_wavenumbers_cm-1": "246 509 547 597 819 3427", "structure_Å": "N 8.66 7.47 0.68; H 9.12 7.01 1.47; N 6.39 1.54 0.54; H 6.04 1.84 1.46; N 1.43 6.43 0.55; H 1.75 6.10 1.46; N 3.98 4.06 0.47; H 3.98 4.08 1.50; N 9.62 2.55 0.57; H 10.03 2.17 1.42; N 2.39 9.67 0.55; H 2.02 10.09 1.41"}}, {"copies": 9, "per_nm²": 6.1, "each_further_copy_eV": {"rev-vdW-DF2": -0.9, "r²SCAN+rVV10": -0.95, "optB88-vdW": -1.04, "RPBE": -0.45, "range": "0.59 eV, 71% of their mean size (0.14 eV without RPBE)", "signs": "agree"}, "mean_of_all_copies_eV": {"rev-vdW-DF2": -0.98, "r²SCAN+rVV10": -1.02, "optB88-vdW": -1.11, "RPBE": -0.52}, "in_rev-vdW-DF2": {"copies_by_their_bonds": {"N to 2 Al and 1 Zr": 8, "N to 2 Al": 1}, "bonds_to_the_slab_Å": {"N–Al": "1.81 to 1.88", "N–Zr": "2.29 to 2.56"}, "to_the_nearest_other_copy_Å": "2.85 to 3.29", "work_function_eV": 3.35, "largest_move_of_a_slab_atom_Å": 0.65, "the_last_copy_is_bonded": "N to 2 Al and 1 Zr", "the_last_copy's_wavenumbers_cm-1": "235 436 582 655 874 3332", "structure_Å": "N 2.47 9.62 0.57; H 2.20 9.90 1.51; N 6.45 1.46 0.54; H 6.15 1.74 1.47; N 8.46 7.49 0.76; H 8.83 7.07 1.62; N 9.71 10.29 1.37; H 10.16 9.82 2.16; N 0.37 11.60 0.73; H 0.78 11.25 1.60; N 9.62 2.42 0.64; H 9.96 2.09 1.55; N 1.59 6.42 0.62; H 1.95 6.04 1.50; N 10.54 5.55 0.60; H 10.31 5.78 1.57; N 4.39 3.65 0.65; H 4.71 3.33 1.57"}}, {"copies": 12, "per_nm²": 8.2, "each_further_copy_eV": {"rev-vdW-DF2": -0.84, "r²SCAN+rVV10": -0.89, "optB88-vdW": -0.98, "RPBE": -0.41, "range": "0.57 eV, 73% of their mean size (0.14 eV without RPBE)", "signs": "agree"}, "mean_of_all_copies_eV": {"rev-vdW-DF2": -0.95, "r²SCAN+rVV10": -0.99, "optB88-vdW": -1.07, "RPBE": -0.49}, "in_rev-vdW-DF2": {"copies_by_their_bonds": {"N to 2 Al and 1 Zr": 9, "N to 2 Al": 3}, "bonds_to_the_slab_Å": {"N–Al": "1.81 to 1.86", "N–Zr": "2.29 to 2.57"}, "to_the_nearest_other_copy_Å": "2.82 to 3.24", "mean_bader_charge_e": -1.58, "work_function_eV": 3.39, "largest_move_of_a_slab_atom_Å": 0.45, "the_last_copy_is_bonded": "N to 2 Al and 1 Zr", "the_last_copy's_wavenumbers_cm-1": "289 559 613 657 753 3406", "structure_Å": "N 9.69 10.34 1.39; H 10.15 9.89 2.18; N 1.75 2.25 1.39; H 2.21 1.80 2.18; N 5.72 6.30 1.39; H 6.18 5.85 2.19; N 10.52 5.55 0.59; H 10.30 5.77 1.56; N 6.55 1.51 0.59; H 6.33 1.73 1.56; N 8.52 7.52 0.73; H 8.90 7.14 1.60; N 4.54 3.48 0.73; H 4.93 3.10 1.60; N 9.66 2.42 0.66; H 9.98 2.11 1.57; N 5.48 10.51 0.66; H 5.80 10.19 1.57; N 1.51 6.47 0.66; H 1.83 6.15 1.57; N 0.36 11.56 0.73; H 0.75 11.19 1.60; N 2.37 9.59 0.59; H 2.14 9.82 1.56"}}, {"copies": 15, "per_nm²": 10.2, "each_further_copy_eV": {"rev-vdW-DF2": -0.76, "r²SCAN+rVV10": -0.77, "optB88-vdW": -0.88, "RPBE": -0.07, "range": "0.81 eV, 131% of their mean size (0.12 eV without RPBE)", "signs": "agree"}, "mean_of_all_copies_eV": {"rev-vdW-DF2": -0.91, "r²SCAN+rVV10": -0.94, "optB88-vdW": -1.04, "RPBE": -0.41}, "in_rev-vdW-DF2": {"copies_by_their_bonds": {"N to 2 Al and 1 Zr": 9, "N to 2 Al": 3, "N to 3 Al and 1 Zr": 3}, "bonds_to_the_slab_Å": {"N–Al": "1.81 to 2.00", "N–Zr": "2.32 to 2.62"}, "to_the_nearest_other_copy_Å": "2.71 to 3.05", "mean_bader_charge_e": -1.58, "work_function_eV": 3.17, "largest_move_of_a_slab_atom_Å": 0.51, "the_last_copy_is_bonded": "N to 3 Al and 1 Zr", "the_last_copy's_wavenumbers_cm-1": "365 432 592 816 902 3266", "structure_Å": "N 9.66 10.25 1.28; H 10.04 9.89 2.16; N 1.71 2.16 1.28; H 2.10 1.81 2.16; N 5.68 6.21 1.28; H 6.07 5.85 2.16; N 10.75 5.74 0.59; H 10.38 6.05 1.50; N 6.77 1.70 0.59; H 6.40 2.01 1.50; N 8.40 7.45 0.69; H 8.73 7.13 1.60; N 4.43 3.41 0.69; H 4.76 3.09 1.60; N 10.03 2.33 0.72; H 10.39 1.86 1.54; N 5.84 10.41 0.72; H 6.21 9.94 1.54; N 1.87 6.37 0.72; H 2.23 5.90 1.54; N 0.25 11.50 0.69; H 0.58 11.17 1.60; N 2.59 9.78 0.59; H 2.22 10.09 1.50; N 4.43 0.31 -0.07; H 4.02 0.69 0.80; N 8.41 4.35 -0.07; H 8.00 4.73 0.80; N 12.38 8.39 -0.07; H 11.97 8.77 0.80"}}, {"copies": 18, "per_nm²": 12.2, "mean_of_all_copies_eV": {"rev-vdW-DF2": -0.86, "r²SCAN+rVV10": -0.9, "optB88-vdW": -0.99, "RPBE": -0.34}, "in_rev-vdW-DF2": {"copies_by_their_bonds": {"N to 2 Al and 1 Zr": 10, "N to 2 Al": 5, "N to 3 Al": 1, "N to 3 Al and 1 Zr": 1, "N to 2 Al and 2 Zr": 1}, "bonds_to_the_slab_Å": {"N–Al": "1.78 to 2.02", "N–Zr": "2.23 to 2.62"}, "to_the_nearest_other_copy_Å": "2.62 to 3.06", "mean_bader_charge_e": -1.58, "work_function_eV": 3.3, "largest_move_of_a_slab_atom_Å": 1.17, "the_last_copy_is_bonded": "N to 2 Al", "the_last_copy's_wavenumbers_cm-1": "169 342 558 635 775 3422", "structure_Å": "N 10.10 2.24 0.66; H 10.76 2.03 1.40; N 9.46 10.59 1.60; H 9.89 10.27 2.48; N 4.54 -0.06 0.18; H 4.01 0.27 1.00; N 0.66 7.19 1.46; H 0.29 7.56 2.33; N 0.72 4.67 -0.20; H 0.97 4.16 0.66; N 7.18 0.88 1.54; H 7.63 0.44 2.35; N 3.28 7.25 -0.11; H 3.84 7.03 0.73; N 8.45 7.74 0.58; H 8.80 7.29 1.44; N 6.39 9.94 0.86; H 5.80 9.38 1.47; N 5.13 2.95 0.77; H 5.79 2.33 1.29; N 3.21 4.72 0.77; H 2.64 5.28 1.41; N 10.12 5.48 0.61; H 9.62 5.69 1.48; N 7.76 3.36 -0.12; H 7.40 3.76 0.76; N 5.98 6.15 1.42; H 6.11 6.34 2.42; N -0.04 0.03 0.28; H -0.02 0.11 1.31; N -0.55 9.43 -0.21; H -0.42 8.98 0.71; N 2.29 9.92 0.59; H 2.02 10.50 1.39; N 2.05 1.81 1.45; H 1.62 1.98 2.36"}}, {"copies": 21, "per_nm²": 14.3, "mean_of_all_copies_eV": {"rev-vdW-DF2": -0.75, "r²SCAN+rVV10": -0.79, "optB88-vdW": -0.89, "RPBE": -0.22}, "in_rev-vdW-DF2": {"copies_by_their_bonds": {"N to 2 Al and 1 Zr": 10, "N to 2 Al": 6, "N to 3 Al and 1 Zr": 5}, "bonds_to_the_slab_Å": {"N–Al": "1.79 to 2.22", "N–Zr": "2.14 to 2.50"}, "to_the_nearest_other_copy_Å": "2.60 to 3.06", "mean_bader_charge_e": -1.57, "work_function_eV": 3.5, "largest_move_of_a_slab_atom_Å": 1.7, "the_last_copy_is_bonded": "N to 3 Al and 1 Zr", "the_last_copy's_wavenumbers_cm-1": "310 406 597 877 1025 3043", "structure_Å": "N 0.88 7.51 1.66; H 0.34 7.98 2.39; N 11.02 5.08 1.33; H 10.59 4.79 2.21; N -0.24 11.10 0.65; H 0.16 10.48 1.36; N 8.17 6.38 0.24; H 8.72 5.83 0.93; N 8.41 9.84 0.18; H 7.96 10.45 0.88; N 7.80 7.83 2.39; H 7.65 8.38 3.23; N 2.48 10.09 0.57; H 2.24 10.57 1.44; N 9.69 0.10 -0.23; H 9.41 0.35 0.73; N 3.13 7.20 -0.15; H 3.59 6.90 0.73; N 2.01 4.75 0.91; H 2.78 5.19 1.45; N 5.69 10.48 0.73; H 6.04 9.86 1.46; N 5.81 7.91 -0.05; H 5.15 8.39 0.60; N 9.59 2.78 0.31; H 9.99 2.45 1.19; N 6.80 3.84 -0.05; H 6.93 4.08 0.95; N 0.37 2.32 0.02; H -0.09 2.81 0.81; N 7.14 1.27 1.57; H 7.27 1.31 2.58; N 2.04 1.36 1.79; H 2.62 0.98 2.54; N 5.30 5.72 1.72; H 5.19 5.26 2.62; N 4.50 0.43 -0.17; H 3.95 0.76 0.65; N 4.21 3.02 0.58; H 4.75 2.52 1.31; N 10.51 8.32 0.08; H 11.25 7.96 0.73"}}, {"copies": 24, "per_nm²": 16.3, "mean_of_all_copies_eV": {"rev-vdW-DF2": -0.6, "r²SCAN+rVV10": -0.65, "optB88-vdW": -0.73, "RPBE": -0.03}, "in_rev-vdW-DF2": {"copies_by_their_bonds": {"N to 2 Al and 1 Zr": 16, "N to 2 Al": 7, "N to 3 Al and 1 Zr": 1}, "bonds_to_the_slab_Å": {"N–Al": "1.75 to 2.21", "N–Zr": "2.10 to 2.49"}, "to_the_nearest_other_copy_Å": "2.56 to 2.97", "mean_bader_charge_e": -1.55, "work_function_eV": 3.6, "largest_move_of_a_slab_atom_Å": 1.65, "the_last_copy_is_bonded": "N to 2 Al and 1 Zr", "the_last_copy's_wavenumbers_cm-1": "463 479 666 830 978 3264", "structure_Å": "N 7.22 0.87 1.29; H 7.50 0.37 2.13; N 2.30 2.05 2.51; H 2.82 1.75 3.34; N 5.31 10.69 0.56; H 5.73 10.18 1.33; N 6.97 2.97 -0.39; H 6.86 3.36 0.55; N 1.79 4.09 0.19; H 0.89 4.26 0.73; N 7.91 10.35 0.18; H 7.67 11.20 0.73; N 0.36 1.79 0.28; H -0.05 2.53 0.88; N 6.20 5.82 1.49; H 6.71 5.35 2.22; N 3.15 8.96 1.26; H 3.08 8.91 2.28; N 5.61 8.25 -0.17; H 4.94 8.47 0.60; N 0.11 11.83 2.63; H -0.24 12.06 3.55; N 3.87 6.32 -0.17; H 3.65 6.93 0.64; N 9.82 2.29 0.62; H 10.24 2.03 1.51; N 8.63 5.04 -0.20; H 8.11 5.10 0.69; N 10.27 11.76 0.26; H 9.67 12.22 0.96; N 12.28 9.61 0.34; H 11.76 8.78 0.67; N 1.38 6.72 0.50; H 1.84 6.29 1.30; N 11.37 4.74 1.04; H 11.18 4.94 2.02; N 8.49 7.55 0.85; H 8.91 6.84 1.46; N 10.01 9.75 2.42; H 10.27 9.26 3.28; N 10.87 7.46 -0.32; H 10.49 7.72 0.59; N 4.57 3.41 0.87; H 5.22 2.89 1.47; N 1.99 11.58 0.57; H 1.54 10.86 1.17; N 4.33 0.97 -0.17; H 3.84 1.14 0.71"}}], "denser_layers": "With 25 copies PET-MAD's relaxations left no such layer: two copies came within bonding distance (28 starts); one of the slab's atoms left its site (4 starts). DFT didn't try that count. So the last row is where the search ended, and a real layer may saturate before or after it.", "lower_structures": ["In rev-vdW-DF2, with 24 in the cell, a start in which two copies came within bonding distance ended 3.62 eV a cell lower, so that layer is at best metastable."], "whether_the_methods_agree_on_further_copies": {"margin_eV": 0.05, "on_each_member's_sign": {"agree": 6, "disagree": 0}, "on_each_pair's_order": {"agree": 13, "disagree": 0, "too_close_to_tell": 2}}, "doubts": ["Some of these results are doubtful; see the notes after them."], "notes_on_the_results": {"doubts": ["With 18, 21, 24 in the cell, atoms of the slab move by up to 1.7 Å, which the listed structures don't show. So those energies include a lifting of atoms or a rebuilding of the face, which wasn't searched for itself. They can lie several eV a cell above the lowest, so no further copy's energy is listed between such a row and the next."]}, "run_times": ["a search for a fragment's layers with the learned potential PET-MAD (144 atoms): 7,548 s on 16 vCPUs (Intel Xeon).", "anneals by molecular dynamics, and relaxations with a learned potential, and not DFT, 9 runs (86 to 132 atoms): 107 to 155 s each on one shared H100.", "relaxations with a learned potential, and not DFT, 9 runs (86 to 132 atoms): 1 to 3 s each on one shared H100.", "rev-vdW-DF2 relaxation of a slab in our DFT code, 35 runs (84 to 132 atoms): 34 to 723 s each on 16 vCPUs (AMD EPYC, Intel Xeon).", "rev-vdW-DF2 single point on a slab in our DFT code, with a search for lower electronic states, 11 runs (84 to 132 atoms): 63 to 452 s each on 16 vCPUs (AMD EPYC, Intel Xeon).", "r²SCAN+rVV10 single point on a slab in our DFT code, with a search for lower electronic states, 10 runs (84 to 132 atoms): 99 to 381 s each on 16 vCPUs (AMD EPYC, Intel Xeon).", "optB88-vdW single point on a slab in our DFT code, with a search for lower electronic states, 10 runs (84 to 132 atoms): 37 to 131 s each on 16 vCPUs (AMD EPYC, Intel Xeon).", "RPBE single point on a slab in our DFT code, with a search for lower electronic states, 10 runs (84 to 132 atoms): 27 to 122 s each on 16 vCPUs (AMD EPYC, Intel Xeon).", "rev-vdW-DF2 force constants of an adsorbate by finite differences in our DFT code, 9 runs (86 to 132 atoms): 119 to 597 s each on 16 vCPUs (AMD EPYC, Intel Xeon)."]}